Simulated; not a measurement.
{"formula": "La2MgPt4Sb3", "space_group": "P-4m2", "property": "optical response and colour of a metal", "method": {"name": "r²SCAN", "program": "dft", "known_error": "In our tests on 21 metals, its reflectance near 633 nm missed the measured one by 4 percentage points in the median, but by 19 to 28 in copper, TiN and AuAl₂, and in an earlier test by 38 in VN."}, "notes": ["The spectrum is that of independent particles, without local fields or spin–orbit coupling. The free electrons' damping isn't calculated, but taken as 0.1 eV. The transitions between bands are smeared by 0.1 eV, and their lifetimes, which would smooth peaks and dips, are left out.", "A reflectance is a flat surface's at normal incidence, and the colour is that of its mirror reflection in daylight. They and ε are means over polarisations. The film is free-standing and has that mean ε, and the sunlight is AM1.5G. The sphere is far smaller than the wavelength, and a value for a range is a mean over photon energy.", "r²SCAN misplaces the f levels of La, so the transitions from or to them are unreliable.", "The lowest plasmon is taken as the first energy at which ε₁ rises through zero with an ε₂ under 2, or under 5 if that zero is sharp. The strongest peak of energy loss can lie far higher. Over 8 eV ε₁ often grazes zero, so the plasmon can be many eV wide, and another zero could have counted. Its energy hasn't been tested against measurement."], "structure": {"cell": {"a": 4.549, "c": 10.794}, "sites": [["La", "2g", 0, 0.5, 0.2645], ["Mg", "1a", 0, 0, 0], ["Pt", "1c", 0.5, 0.5, 0.5], ["Pt", "1d", 0, 0, 0.5], ["Pt", "2g", 0, 0.5, 0.8714], ["Sb", "1b", 0.5, 0.5, 0], ["Sb", "2g", 0, 0.5, 0.6316]], "relaxed_in": "r²SCAN", "starting_structure": "a calculated one from the Alexandria database"}, "values": {"unscreened_plasma_energy_of_free_electrons_eV": 3.74, "least_unscreened_plasma_energy_over_polarisations_eV": 3.39, "polarisation_of_plasmon_and_onset": "across c", "lowest_plasmon_eV": 13.5, "interband_onset_eV": null, "reflectance_percent": {"450 nm": 45, "550 nm": 42, "633 nm": 47, "650 nm": 47}, "permittivity_at_633_nm": {"ε1": 2.7, "ε2": 15}, "interband_ε2": {"0.5 eV": 73, "0.75 eV": 32, "1 eV": 21, "1.25 eV": 15, "1.5 eV": 14, "2 eV": 14, "3 eV": 11, "5 eV": 7.7}, "colour_CIELAB": {"L*": 72, "a*": 3, "b*": -1, "C*": 3}, "sunlight_absorbed_by_an_opaque_piece_percent": 49, "daylight_through_a_10_nm_film_percent": 33, "width_of_hyperbolic_range_eV": 0.0, "absorption_of_a_small_sphere_in_water_um2_per_um3": {"400 to 700 nm": 17, "700 to 1350 nm": 8.0}, "mean_interband_ε2_from_800_to_2500_nm": 27}, "ground_state": {"method": "r²SCAN", "program": "dft", "energy_above_hull_meV_per_atom": 49, "magnetic_order": "none"}, "notes_on_the_results": {"notes": ["The free electrons' plasma energy is 3.74 eV (3.9 across c and 3.4 along c). The plasmon is given for light polarised across c, where the crystal conducts best. That polarisation's ε₁ first rises through zero at 1.32 eV, but with an ε₂ of 12 that is too damped to count as a plasmon. The lowest zero that is sharp, or has little loss, is the plasmon at 13.50 eV.", "Up to 8 eV, the mean ε₂ of the transitions between bands has a local peak of 74 at 0.5 eV. For light polarised across c, the ε₂ of the transitions between bands is already over 1 at 0.3 eV, the lowest energy that is looked at, so no onset is given. A clear window, in which it stays under 1 just above the plasmon, is looked for only where the plasmon lies under 5 eV.", "At 633 nm, by axis, ε is 5.4 + 14i across c and −2.7 + 16i along c. Depending on the polarisation, it reflects 43% across c and 54% along c, a contrast of 10 points by the unrounded values.", "The absorption of a small sphere of it in water has no strong, clear peak between 0.5 and 5 eV, but rises to 57 μm² per μm³ by 5 eV. The sphere's plasmon needs ε₁ near −3.5 and a small ε₂.", "From 1.33 eV to 2.64 eV, ε₁ is negative for one polarisation and positive for another, and that is the widest of several such stretches. But to count as hyperbolic it has to be larger in size than ε₂ in both, and no such range is 0.05 eV wide. Within that stretch it comes nearest at 1.42 eV, where ε is 2.4 + 12i across c and −3.7 + 19i along c."]}, "run_times": {"this_property": ["r²SCAN single point with independent-particle optics (10 atoms, 256 k-points, 128-point k-mesh for the optics, 185 bands, k·p interpolation between the k-points): 3.2 min on 4 vCPUs (AMD EPYC)."]}}